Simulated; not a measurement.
{"material": "amorphous SiO₂/largely crystalline HfO₂ with an oxide layer of 75% Lu and 25% Ge", "family": "dipole layers between amorphous silica and largely crystalline hafnia", "design": {"dopant": "Ge", "codopant": "Lu", "share": 75}, "added_cations_1e14_per_cm2": {"Ge": 1.81, "Lu": 5.44}, "method": "Learned potentials made this structure. NEP89 quenched the two films, and PET-MAD relaxed them, and then, with every mass set to 25 u, melted the middle of the stack at 5000 K, held it at 3200 K for 4.5 ps, cooled it to 1400 K in 9 ps and then to 100 K, and relaxed it. r²SCAN at 500 eV (PAW, Γ point, dipole correction) then relaxed it for up to 12 steps, towards 0.12 eV/Å. Atoms tagged 0 stayed where the potentials put them, and those tagged 2 moved as one body. The undoped stacks' and crystalline oxides' values were calculated beforehand in the DFT code, with the same PAW files. A threshold shift is the vacuum step of a blank, which is the same stack with a layer of HfO₂, less this stack's.", "check_against_measurements": "This method missed its check: for six elements, differences between mean shifts were 0.32 V off, where 0.25 was allowed and predicting no change gives 0.44. That supports a large change's direction, and not its size. The other quantities are unchecked. No measured shift was compared for Ge. No measured shift was compared for Lu.", "limits": "There is no silicon channel, gate metal or fixed charge, and the layer was put at the interface by hand. The potentials have no explicit long-range electrostatics. PET-MAD's energies favour large dipoles more than r²SCAN's do, so it probably exaggerates differences between layers. The slab's free faces can set its gap. The melt's height is fixed by an assumed volume for each oxide, which the added thickness mostly repeats.", "note": "This is one small glass. Its step scatters from glass to glass by 0.6 to 1.2 V, depending on the layer, so only the mean of many is a prediction. A state's shares are as the DFT code divides it among the atoms, and another division would give other shares.", "zero_of_the_shifts": "The blank only adds HfO₂ to HfO₂, which should shift nothing, yet its vacuum step lies 0.26 ± 0.05 V from that of the stack with no layer, for an unknown cause. So the zero of these shifts is unsure by about that much, and those from the blank were mostly more negative than the measured ones. This layer's mean shift is negative from the blank and positive from the stack with no layer, so the calculation doesn't show which way it moves a threshold.", "threshold_shift_of_all_cells_V": {"mean": -0.256, "standard_error": 0.082, "cells": 127, "mean_from_the_stack_with_no_layer": 0.015}, "r2SCAN": {"vacuum_step_hafnia_less_silica_eV": -1.152, "slab_gap_eV": 4.107, "highest_filled_state_shares": {"O": 0.83, "Si": 0.01, "Hf": 0.0, "Lu": 0.15, "Ge": 0.0}, "lowest_empty_state_shares": {"O": 0.6, "Si": 0.04, "Hf": 0.18, "Lu": 0.13, "Ge": 0.05}, "threshold_shift_V": -0.214, "largest_force_left_eV_per_angstrom": 0.091, "dopants": {"Ge": {"effective_coordination_number": 3.86, "oxygen_bond_angstrom": 1.747, "share_of_its_oxygens_on_Si": 0.62, "share_of_its_oxygens_on_Hf": 0.25}, "Lu": {"effective_coordination_number": 4.54, "oxygen_bond_angstrom": 2.154, "share_of_its_oxygens_on_Si": 0.55, "share_of_its_oxygens_on_Hf": 0.3}}, "Si_O_Si_bridges": 41, "oxygens_on_one_Si": 14, "O_O_bonds": 0}, "structure_from_the_learned_potentials": {"cell_angstrom": [10.5, 10.5, 29.0], "elements": "O O O O O Si Si O Si Si Si Si O O O O O O Si O O O Si O Si Si O Si Si O O O O O O Si O O O O Si O O O O Si Si Si O O O Si Si Si O O O O O O O Si O O O Si O O Si Si O O Hf O O O Hf Hf O O O O Hf O O Hf O O Hf O Hf O O O Hf O O O O O Hf Hf O O O O O O O Hf O O O O O O O Hf Hf Hf Hf O O O O O Hf O O Hf Hf O O Hf Hf O O Hf Hf O Hf Hf O O O Lu O O Lu O O O Lu Ge O Lu Ge O Lu O O O O O Lu", "tags": "000111011101001011000011101100111010001100010100101011000010011110001111122112112121112111222211122221122222211211121122211122222212112112111221111111111111111111111", "positions_angstrom": [[0.65, 7.372, 8.559], [7.923, 1.244, 8.788], [8.606, 9.774, 5.774], [1.765, 1.136, 18.301], [3.115, 10.234, 10.46], [7.617, 7.086, 9.895], [7.054, 9.508, 6.217], [6.449, 8.123, 10.246], [8.26, 2.793, 9.139], [5.109, 7.917, 11.119], [3.577, 5.791, 7.15], [6.436, 8.656, 15.163], [9.646, 9.429, 8.082], [1.666, 3.479, 5.223], [9.024, 7.835, 10.121], [0.365, 2.667, 7.321], [8.907, 3.686, 15.029], [3.889, 7.396, 10.17], [6.63, 6.561, 6.953], [2.725, 1.775, 6.844], [2.504, 6.864, 6.55], [7.392, 6.573, 8.397], [3.797, 1.606, 13.665], [1.117, 1.195, 11.327], [6.538, 1.113, 15.149], [6.426, 0.661, 8.525], [5.562, 0.566, 9.887], [7.223, 4.365, 11.431], [10.016, 9.482, 6.514], [9.395, 3.806, 5.45], [9.672, 2.832, 9.988], [7.564, 5.833, 10.888], [4.959, 9.354, 11.856], [0.58, 0.2, 6.331], [8.422, 3.95, 12.399], [1.262, 1.297, 7.334], [8.175, 3.65, 7.763], [7.003, 2.709, 5.524], [7.128, 3.366, 10.164], [3.649, 5.058, 11.28], [0.353, 3.848, 6.174], [1.536, 0.612, 8.762], [5.041, 6.431, 7.241], [4.291, 1.394, 12.118], [3.737, 4.37, 6.404], [4.712, 5.356, 12.498], [5.783, 1.675, 5.833], [3.136, 2.977, 5.839], [5.897, 4.272, 12.345], [4.432, 2.27, 5.106], [10.484, 1.871, 16.422], [7.929, 3.869, 6.176], [2.912, 6.052, 10.128], [1.586, 0.074, 10.255], [6.676, 9.743, 7.79], [6.801, 7.912, 6.048], [5.627, 1.62, 7.467], [6.175, 0.134, 5.391], [3.883, 5.485, 13.87], [0.434, 5.36, 6.791], [0.163, 8.031, 6.097], [10.234, 8.482, 9.28], [0.595, 9.304, 10.377], [5.225, 1.657, 14.46], [3.308, 3.904, 20.131], [0.928, 6.899, 7.004], [2.892, 5.455, 8.581], [7.207, 5.324, 6.066], [4.522, 0.204, 11.069], [9.524, 3.929, 13.561], [1.503, 6.207, 10.824], [10.421, 10.258, 14.686], [0.106, 2.359, 18.377], [1.556, 0.058, 21.881], [10.3, 8.163, 23.892], [6.714, 6.444, 20.156], [6.668, 7.647, 18.403], [3.303, 1.475, 22.365], [3.149, 7.446, 16.441], [10.394, 1.209, 20.143], [6.804, 0.105, 23.836], [10.155, 3.965, 19.604], [10.301, 6.723, 22.368], [3.307, 6.417, 20.129], [6.397, 10.161, 15.905], [8.494, 5.153, 19.706], [5.051, 7.838, 22.078], [3.283, 9.161, 20.02], [1.598, 10.265, 19.795], [4.968, 8.822, 18.257], [5.052, 9.311, 23.466], [8.563, 5.309, 21.882], [3.302, 0.105, 23.838], [8.549, 7.835, 22.08], [3.369, 2.457, 18.731], [3.341, 1.173, 20.288], [5.006, 3.622, 18.224], [6.798, 8.164, 23.894], [5.052, 2.589, 22.074], [6.804, 5.354, 23.837], [5.052, 4.06, 23.465], [1.522, 5.051, 19.739], [9.029, 9.282, 17.881], [10.305, 5.354, 23.842], [3.302, 5.356, 23.839], [3.303, 8.165, 23.892], [8.563, 0.058, 21.882], [1.554, 5.308, 21.882], [10.304, 0.103, 23.839], [10.323, 7.772, 18.669], [6.961, 9.184, 19.736], [8.552, 2.586, 22.079], [5.031, 1.142, 18.329], [10.291, 9.147, 20.138], [7.609, 8.621, 14.091], [1.552, 7.836, 22.081], [5.05, 6.292, 18.114], [3.185, 7.709, 18.435], [3.301, 6.726, 22.367], [6.8, 6.725, 22.368], [1.552, 9.31, 23.467], [8.568, 6.664, 18.336], [8.595, 1.373, 18.297], [7.94, 0.892, 14.381], [5.057, 0.062, 21.881], [10.304, 2.914, 23.889], [8.553, 9.309, 23.467], [6.8, 2.915, 23.891], [1.555, 2.586, 22.078], [1.555, 4.06, 23.467], [8.639, 10.38, 19.732], [3.304, 2.914, 23.891], [8.035, 4.003, 17.778], [5.03, 5.049, 19.757], [6.801, 1.476, 22.366], [6.836, 3.899, 20.004], [10.281, 2.502, 13.084], [8.556, 4.06, 23.466], [5.068, 10.217, 19.757], [6.832, 1.165, 20.217], [6.699, 2.423, 18.592], [10.304, 1.473, 22.365], [5.053, 5.311, 21.88], [10.26, 6.419, 20.271], [8.844, 0.569, 11.564], [1.102, 1.588, 14.61], [1.397, 6.433, 18.325], [2.768, 2.794, 13.916], [4.843, 6.282, 15.77], [0.088, 5.065, 13.627], [1.734, 3.638, 18.186], [5.378, 6.814, 12.249], [1.813, 5.869, 12.881], [9.971, 1.829, 11.404], [4.973, 8.229, 14.634], [8.994, 9.837, 13.214], [7.565, 3.917, 16.083], [6.679, 7.575, 16.36], [2.9, 8.755, 14.766], [2.919, 0.344, 14.287], [1.807, 7.779, 13.461], [6.315, 4.829, 15.457], [6.943, 2.18, 16.356], [1.489, 8.936, 18.2], [9.074, 0.286, 16.3]]}, "structure_after_r2SCAN": {"cell_angstrom": [10.5, 10.5, 29.0], "elements": "O O O O O Si Si O Si Si Si Si O O O O O O Si O O O Si O Si Si O Si Si O O O O O O Si O O O O Si O O O O Si Si Si O O O Si Si Si O O O O O O O Si O O O Si O O Si Si O O Hf O O O Hf Hf O O O O Hf O O Hf O O Hf O Hf O O O Hf O O O O O Hf Hf O O O O O O O Hf O O O O O O O Hf Hf Hf Hf O O O O O Hf O O Hf Hf O O Hf Hf O O Hf Hf O Hf Hf O O O Lu O O Lu O O O Lu Ge O Lu Ge O Lu O O O O O Lu", "tags": "000111011101001011000011101100111010001100010100101011000010011110001111122112112121112111222211122221122222211211121122211122222212112112111221111111111111111111111", "positions_angstrom": [[0.65, 7.372, 8.559], [7.923, 1.244, 8.788], [8.606, 9.774, 5.774], [1.839, 0.78, 18.212], [3.12, 10.19, 10.444], [7.623, 7.037, 9.91], [7.054, 9.508, 6.217], [6.445, 8.056, 10.269], [8.267, 2.789, 9.13], [5.088, 7.869, 11.118], [3.577, 5.791, 7.15], [6.495, 8.441, 15.119], [9.646, 9.429, 8.082], [1.666, 3.479, 5.223], [9.018, 7.826, 10.131], [0.365, 2.667, 7.321], [9.048, 3.583, 15.038], [3.865, 7.386, 10.157], [6.63, 6.561, 6.953], [2.725, 1.775, 6.844], [2.504, 6.864, 6.55], [7.392, 6.573, 8.397], [3.801, 1.454, 13.689], [1.14, 1.182, 11.324], [6.59, 0.896, 15.08], [6.426, 0.661, 8.525], [5.564, 0.541, 9.888], [7.197, 4.305, 11.419], [10.016, 9.482, 6.514], [9.395, 3.806, 5.45], [9.676, 2.852, 9.981], [7.607, 5.774, 10.901], [4.964, 9.308, 11.851], [0.58, 0.2, 6.331], [8.305, 3.814, 12.458], [1.262, 1.297, 7.334], [8.175, 3.65, 7.763], [7.003, 2.709, 5.524], [7.114, 3.342, 10.132], [3.575, 5.025, 11.234], [0.353, 3.848, 6.174], [1.536, 0.612, 8.762], [5.041, 6.431, 7.241], [4.283, 1.336, 12.128], [3.737, 4.37, 6.404], [4.658, 5.272, 12.437], [5.783, 1.675, 5.833], [3.136, 2.977, 5.839], [5.824, 4.193, 12.246], [4.432, 2.27, 5.106], [10.507, 1.566, 16.344], [7.929, 3.869, 6.176], [2.871, 6.061, 10.111], [1.596, 0.061, 10.249], [6.676, 9.743, 7.79], [6.801, 7.912, 6.048], [5.627, 1.62, 7.467], [6.175, 0.134, 5.391], [3.863, 5.33, 13.827], [0.434, 5.36, 6.791], [0.163, 8.031, 6.097], [10.226, 8.477, 9.28], [0.588, 9.3, 10.374], [5.224, 1.433, 14.493], [3.382, 3.53, 20.051], [0.928, 6.899, 7.004], [2.892, 5.455, 8.581], [7.207, 5.324, 6.066], [4.522, 0.159, 11.064], [9.496, 3.922, 13.524], [1.46, 6.228, 10.803], [10.408, 10.072, 14.504], [0.181, 2.005, 18.306], [1.636, -0.34, 21.802], [10.38, 7.765, 23.812], [6.783, 6.075, 20.073], [6.738, 7.291, 18.331], [3.383, 1.077, 22.285], [3.207, 7.143, 16.386], [10.47, 0.834, 20.058], [6.885, -0.293, 23.756], [10.227, 3.598, 19.529], [10.381, 6.325, 22.288], [3.394, 6.041, 20.063], [6.497, 9.945, 15.868], [8.57, 4.805, 19.625], [5.132, 7.44, 21.998], [3.359, 8.794, 19.945], [1.676, 9.902, 19.71], [5.043, 8.482, 18.184], [5.133, 8.913, 23.386], [8.644, 4.911, 21.802], [3.382, -0.292, 23.758], [8.629, 7.437, 22.0], [3.448, 2.106, 18.646], [3.42, 0.801, 20.197], [5.089, 3.277, 18.155], [6.879, 7.766, 23.814], [5.132, 2.191, 21.994], [6.884, 4.956, 23.757], [5.133, 3.663, 23.385], [1.591, 4.682, 19.658], [9.16, 8.981, 17.78], [10.385, 4.956, 23.762], [3.383, 4.958, 23.76], [3.383, 7.767, 23.812], [8.644, -0.34, 21.802], [1.635, 4.91, 21.802], [10.385, -0.295, 23.76], [10.405, 7.422, 18.582], [7.054, 8.821, 19.635], [8.633, 2.188, 22.0], [5.126, 0.798, 18.252], [10.364, 8.771, 20.064], [7.662, 8.434, 14.038], [1.632, 7.438, 22.001], [5.116, 5.952, 18.026], [3.268, 7.35, 18.386], [3.381, 6.328, 22.287], [6.88, 6.327, 22.288], [1.633, 8.913, 23.387], [8.639, 6.343, 18.261], [8.659, 1.037, 18.214], [7.942, 0.693, 14.238], [5.137, -0.336, 21.801], [10.385, 2.516, 23.809], [8.633, 8.912, 23.387], [6.881, 2.517, 23.811], [1.636, 2.188, 21.998], [1.635, 3.662, 23.387], [8.72, 10.018, 19.64], [3.385, 2.516, 23.811], [8.106, 3.714, 17.745], [5.105, 4.686, 19.677], [6.882, 1.078, 22.286], [6.915, 3.531, 19.954], [10.353, 2.574, 13.009], [8.636, 3.662, 23.386], [5.151, 9.867, 19.672], [6.916, 0.79, 20.14], [6.784, 2.083, 18.535], [10.384, 1.075, 22.285], [5.134, 4.913, 21.8], [10.339, 6.047, 20.183], [8.878, 0.566, 11.519], [1.059, 1.409, 14.497], [1.485, 6.076, 18.261], [2.784, 2.643, 14.0], [4.902, 6.036, 15.681], [-0.105, 5.199, 13.494], [1.803, 3.284, 18.109], [5.329, 6.729, 12.216], [1.768, 5.77, 12.844], [9.994, 1.833, 11.383], [5.014, 8.057, 14.613], [8.995, 9.644, 13.037], [7.648, 3.68, 16.051], [6.752, 7.327, 16.279], [2.937, 8.591, 14.826], [2.912, 0.171, 14.238], [1.887, 7.661, 13.46], [6.382, 4.564, 15.405], [7.055, 1.937, 16.284], [1.574, 8.587, 18.12], [9.082, -0.021, 16.193]]}, "run_times": ["melt and quench of 2 cells with the learned potential PET-MAD, 64 runs (165 atoms): 2,014 to 6,081 s each on 4 vCPUs (AMD EPYC, Intel Xeon).", "r²SCAN relaxation, 128 runs (165 atoms): 111 to 1,196 s each on 16 vCPUs (AMD EPYC, Intel Xeon).", "HSE06 single point, 4 runs (165 atoms): 721 to 975 s each on 16 vCPUs (AMD EPYC, Intel Xeon)."]}